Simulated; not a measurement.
{"fragment": "HCO", "formula": "CHO", "covered_by": "(MeCp)*, 3 in the cell, or 1.9 a nm²", "abbreviations": {"MeCp": "methylcyclopentadienyl, C6H7"}, "face": "Rh(111)", "about": "Part of a network of reactions for the thermal atomic layer deposition of Rh on itself. The slab was cut from the crystal at rev-vdW-DF2's lattice (a = 3.811 Å), and is 6.6 Å thick, with its lowest 50% of atoms held. In rev-vdW-DF2's tests of this slab with Cl, CO and an adatom, a finer k-mesh than the energies' moved an energy of adsorption by up to 0.01 eV (0.6%), a wider cell (where the site was the same) by 0.04 eV (2.1%), and more held layers by 0.06 eV (3.0%), where the percentages are of those energies' mean size. The clean slab has no moment in rev-vdW-DF2, but r²SCAN+rVV10 has a magnetic state that is 3 meV an atom lower, which isn't used.", "method": "Plane-wave PAW DFT in our DFT code. rev-vdW-DF2 made the structures and vibrations, from starts that learned potentials proposed, and r²SCAN+rVV10, optB88-vdW and RPBE are single points on those structures. optB88-vdW is close kin to rev-vdW-DF2, so their agreement shows little. RPBE has no dispersion, so it binds large fragments too weakly, to the slab and to each other. A star marks what is adsorbed. Energies are electronic, with no zero-point energy unless they say so. PET-MAD ran with D3 dispersion. The slab is Rh100, with its lowest 50 atoms held, in a cell of 1.57 nm² by 25 Å, with a dipole correction. Its k-mesh is 2×2 shifted for structures and 3×3 for energies, which are extrapolated from a Gaussian smearing of 0.2 eV. Each energy had a search for lower electronic states. rev-vdW-DF2's also tested for a magnet, and the other methods have spin only where it found one. In a bond or a structure the slab's atoms are marked (s) and the layer's (l), and z is from the slab's highest atom under the layer alone. Atoms count as bonded within 1.22 times the sum of their covalent radii plus 0.1 Å, and hollows of different stacking aren't told apart. Wavenumbers are with the slab held still, so by the reduced mass the stretch of a bond to one of its atoms is too low, by up to about half where that atom is much the lighter. The layer is held still too, so the stretch of a heavy atom's bond to one of its light atoms can be several times too low. The layer's copies are spectators, and whatever the equation names is added to them. Every structure has that same count, which stay whole on the slab but are arranged anew, and its energy is taken against the layer alone, as its own search arranged it, which needn't be the lowest way. What is added can squeeze the spectators into the rest of a small cell, which can cost more than on a wide face at this coverage. Only a metal atom that is added, bare or in a complex, may bond to spectators, and not if one of its ligands is their like. Any other bond to one counts as another species, and so as another step. Whether such a layer would form, or last at a process's temperature, isn't tested here.", "the_layer_alone_in_rev-vdW-DF2": {"copies_by_their_bonds": {"C to 1 Rh (×5)": 3}}, "known_errors": ["Against 9 binding energies of H, O and small molecules on Ru, Rh and Ir, derived from measurements, the mean absolute error was 0.33 eV (29% of the mean size) in rev-vdW-DF2, 0.49 (43%) in r²SCAN+rVV10, 0.33 (29%) in optB88-vdW and 0.29 (25%) in RPBE. In rev-vdW-DF2, all of them were too strong. RPBE's error is mostly that of NH₃ and two alkanes, which it binds too weakly or not at all. In rev-vdW-DF2, 7 differences between them of over 0.2 eV (0.61 on average) were 25% off, and 100% had the right sign. So rev-vdW-DF2 missed our pass mark (0.2 eV and 25%, with differences under 50% off and 85% right in sign). Trends between faces are barely tested. No measured case had a halogen, a precursor or a large ligand, or was on Mo or a compound.", "That check is of clean faces. Among spectators only two values were checked, water's binding among O on Ru and CO's barrier to burning among O on Rh (with 0.44 of a layer, against the measured 0.5), and the mean absolute error was 0.18 eV (20% of the mean size) in rev-vdW-DF2, 0.33 (37%) in r²SCAN+rVV10, 0.18 (21%) in optB88-vdW and 0.27 (30%) in RPBE. These are too few for a pass.", "A lower arrangement may exist. A fragment that is no step's reactant has seldom had such a start.", "Of 161 random states and tops on covered faces, a search twice as long from another seed found one lower by over 0.1 eV for 29 (18%), by 1.12 eV at most, and only a higher one for 25. It found one for 1 of the 2 that had none.", "In 14 random cases with no spin in the narrower cells, VASP's r²SCAN+rVV10 gave the saddles' heights over their two ends within 0.008 eV of this program's on average (1.0% of their mean size), and 0.04 eV at worst."], "search": "The learned potential PET-MAD relaxed 73 starts, and then 32 changes to the lowest. Some were set aside, as it broke up (9 starts); it bonded to a spectator (9 starts). Another learned potential relaxed the lowest again. DFT relaxed 4 of the proposed structures.", "reaction": "CH4(g) + H2O(g) → HCO* + 2.5 H2(g)", "its_energy_eV": {"covered": {"rev-vdW-DF2": 1.16, "r²SCAN+rVV10": 1.25, "optB88-vdW": 1.11, "RPBE": 1.97, "range": "0.86 eV, 63% of their mean size (0.14 eV without RPBE)", "signs": "agree"}}, "in_rev-vdW-DF2": {"bonded": "C to 2 Rh; O to 1 Rh", "bonds_to_the_slab_Å": {"C1–Rh(s)": [2.07, 2.08], "O3–Rh(s)": [2.1]}, "own_bonds_Å": {"C1–H2": 1.11, "C1–O3": 1.3}, "bader_charge_e": -0.47, "bader_charges_e": {"C1": 0.49, "H2": 0.04, "O3": -1.0}, "work_function_eV": {"the_layer_alone": 3.85, "with_it": 3.9}, "wavenumbers_cm-1": "183 212 285 343 506 646 1151 1195 2825", "to_the_nearest_spectators_Å": ["O3–H(l) 2.63", "O3–H(l) 2.85", "H2–H(l) 3.06"], "structure_Å": "C1 0.00 0.00 1.43; H2 -0.01 -0.74 2.26; O3 0.01 1.25 1.80; Rh(s) -1.35 -0.38 -0.10; Rh(s) 1.34 -0.40 -0.10; Rh(s) 0.01 1.99 -0.16; H(l) -1.96 2.93 2.27; H(l) 2.69 2.10 2.31; H(l) -0.50 -3.76 2.30"}, "notes": ["So that value says nothing of the layer's effect, and isn't given."], "run_times": ["a search for a fragment's layers with the learned potential PET-MAD (191 atoms): 3,828 s on 16 vCPUs (AMD EPYC).", "anneals by molecular dynamics, and relaxations with a learned potential, and not DFT (139 atoms): 109 s on one shared H100.", "relaxations with a learned potential, and not DFT, 2 runs (139 to 142 atoms): 1 to 2 s each on one shared H100.", "rev-vdW-DF2 relaxation of a slab in our DFT code, 9 runs (139 to 142 atoms): 261 to 615 s each on 16 vCPUs (AMD EPYC, Intel Xeon).", "a run of our DFT code that needed more memory (139 atoms): 1,418 s on 16 vCPUs (AMD EPYC).", "rev-vdW-DF2 single point on a slab in our DFT code, with a search for lower electronic states (139 atoms): 635 s on 32 vCPUs (AMD EPYC).", "a search for a fragment's poses with the learned potential PET-MAD (103 atoms): 408 s on 16 vCPUs (Intel Xeon).", "a search for a fragment's poses among spectators with the learned potential PET-MAD (142 atoms): 616 s on 16 vCPUs (AMD EPYC).", "rev-vdW-DF2 single point on a slab in our DFT code, with a search for lower electronic states, 3 runs (139 to 142 atoms): 92 to 1,276 s each on 16 vCPUs (AMD EPYC, Intel Xeon).", "r²SCAN+rVV10 single point on a slab in our DFT code, with a search for lower electronic states, 2 runs (139 to 142 atoms): 477 to 1,041 s each on 16 vCPUs (Intel Xeon).", "optB88-vdW single point on a slab in our DFT code, with a search for lower electronic states, 2 runs (139 to 142 atoms): 125 to 456 s each on 16 vCPUs (AMD EPYC, Intel Xeon).", "RPBE single point on a slab in our DFT code, with a search for lower electronic states, 2 runs (139 to 142 atoms): 117 to 126 s each on 16 vCPUs (AMD EPYC, Intel Xeon).", "rev-vdW-DF2 force constants of an adsorbate by finite differences in our DFT code (142 atoms): 891 s on 16 vCPUs (Intel Xeon)."]}